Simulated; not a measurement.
{"formula": "BaCo2GeP", "space_group": "I4mm", "property": "orbital make-up of the electronic states", "method": {"name": "r²SCAN, with Löwdin's projections of the states", "program": "our DFT code", "known_error": "In our tests on 61 crystals, our DFT code and VASP agreed within 0.05 eV on a centre and 1 point on a share nine times in ten, but another choice of orbitals often changes a share by 10 to 60% of itself, and typically moves a centre by 0.1 eV, or by 0.3 for an early metal's d and 0.7 for a metal's p."}, "notes": ["Our DFT code projects the states on free atoms' orbitals, made orthogonal by Löwdin's method, and our own script averages over energy, so counts and shares are approximate.", "A shell's centre is the mean energy of the middle 80% of its filled states, over all its element's atoms, and its marks are the means around their 10% and 90% points. Its count includes its share of the bonds, so a formally empty shell has one too.", "Energies are from the Fermi level, and states are counted down to −12 eV, or −17 for Ba 5p, Ge 4s, Ge 4p and P 3p. A shell may have gaps between its marks, so its centre is a mean and needn't be a level. Weight in a distant band can pull a mark far out, and the centre too.", "Densities of states are of both spins, and are converged to about 5%, except beside narrow peaks and in dips. Those at the Fermi level are averaged over about 0.1 eV, so beside a steep edge they take in its tail.", "The rest of the states lies in shells that aren't named, such as most elements' outer s, or in no orbital, as between the atoms. Most metals' empty p shells aren't projected on, so their neighbours' counts and shares take in part of that weight.", "The empty d shell of Ba is projected on for the shares, and not for the counts.", "The d shell of Ba is wide enough to take in part of the neighbours' states, so its weight at the Fermi level can be too high.", "These states are calculated without spin–orbit coupling, which would split Ba 5p.", "The remaining notes are on the crystal's structure and ground state.", "r²SCAN puts the magnetic metals Cr, Fe and Co too low in energy beside many of their compounds, so one that has been made can seem unstable, most of all where that element is among its competing phases."], "values": {"filled_shells": {"Ba 5p": {"electrons_per_atom": 6.0, "centre_eV": -14.12, "lower_mark_eV": -14.7, "upper_mark_eV": -13.0}, "Co 3d": {"electrons_per_atom": 8.0, "centre_eV": -2.18, "lower_mark_eV": -4.3, "upper_mark_eV": -1.0}, "Ge 4s": {"electrons_per_atom": 1.6, "centre_eV": -9.02, "lower_mark_eV": -9.8, "upper_mark_eV": -4.8}, "Ge 4p": {"electrons_per_atom": 3.3, "centre_eV": -3.11, "lower_mark_eV": -5.8, "upper_mark_eV": -1.1}, "P 3p": {"electrons_per_atom": 4.0, "centre_eV": -4.41, "lower_mark_eV": -5.8, "upper_mark_eV": -1.9}}, "states_at_the_fermi_level_per_eV_per_atom": 0.41, "mean_states_per_eV_per_atom_in_ranges_from_the_fermi_level": {"−1.5 to 0 eV": 0.82, "−0.3 to 0 eV": 0.28, "0 to 0.3 eV": 0.76, "0 to 1.5 eV": 0.71}, "shares_at_the_fermi_level_percent": {"Co 3d": 51, "Ba 5d": 16, "Ge 4p": 13, "P 3p": 11, "Ge 4s": 1, "the rest": 8}, "states_at_the_fermi_level_per_eV_per_atom_of_its_element": {"Ba 5d": 0.33, "Co 3d": 0.53, "Ge 4s": 0.026, "Ge 4p": 0.26, "P 3p": 0.22}}, "structure": {"cell": {"a": 3.783, "c": 12.987}, "sites": [["Ba", "2a", 0, 0, 0], ["Co", "4b", 0, 0.5, 0.2346], ["Ge", "2a", 0, 0, 0.3383], ["P", "2a", 0, 0, 0.6525]], "relaxed_in": "r²SCAN", "starting_structure": "a calculated one from the Open Quantum Materials Database"}, "ground_state": {"method": "r²SCAN", "program": "our DFT code", "energy_above_hull_meV_per_atom": 15, "magnetic_order": "none"}, "notes_on_the_results": {"notes": ["Within 1.5 eV of the Fermi level the density of states, per eV and atom and averaged over about 0.1 eV, is highest (2.21) at −1.25 eV. It stays above half of that from −1.83 to −1.07 eV, which reaches beyond those 1.5 eV. Within 1.5 eV of the Fermi level it is lowest (0.25) at −0.25 eV."]}, "run_times": {"this_property": ["Our DFT code, r²SCAN single point with density of states, 2 runs (5 atoms, 10×10×10 k-mesh, 18×18×18 k-mesh for the density of states): 19 to 22 s each on 16 vCPUs (AMD EPYC).", "Of these, the runs added for the analysis of the shells (methods run: r²SCAN) used 5.1 vCPU-minutes.", "Of these, the runs added for the analysis of the Fermi level (methods run: r²SCAN) used 5.9 vCPU-minutes.", "A calculation may also rest on runs that weren't added for it."]}}